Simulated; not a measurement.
{"title": "First ligand exchange, on β-Si₃N₄(0001) with 6.0 NH₂ and 6.0 NH per nm²: PCl₃ binds at N–H and loses Cl as HCl", "sort": "first ligand exchange", "process": "Steps of this sort occur in a precursor's half-cycle of atomic layer deposition. These molecules and this surface are one of many combinations that were calculated for comparison, and need not be a working process.", "equation": "N–H* + PCl₃ → N–PCl₂* + HCl", "notation": "A star marks what is bound to the surface.", "surface": "β-Si₃N₄(0001) with 6.0 NH₂ and 6.0 NH per nm²", "molecules": ["PCl₃, phosphorus trichloride", "HCl, hydrogen chloride"], "series": [{"series": "on several surfaces: PCl₃ binds at X–H and loses Cl as HCl", "what_changes": "the surface", "here": "β-Si₃N₄(0001) with 6.0 NH₂ and 6.0 NH per nm²"}, {"series": "on β-Si₃N₄(0001) with 6.0 NH₂ and 6.0 NH per nm²: MCl₃ binds at N–H and loses Cl as HCl", "what_changes": "the central atom M", "here": "P"}, {"series": "on β-Si₃N₄(0001) with 6.0 NH₂ and 6.0 NH per nm²: PL₃ binds at N–H and loses L as HL", "what_changes": "the ligand L", "here": "Cl"}, {"series": "on β-Si₃N₄(0001) with 6.0 NH₂ and 6.0 NH per nm²: a precursor of P binds at N–H and loses Cl as HCl", "what_changes": "the rest of the precursor", "here": "PCl₃"}], "method": {"slab": "The slab was cut from the bulk crystal, with five atomic planes. Its lowest layers are held at the bulk's places, and their cut bonds are capped with H. Its top was annealed with the learned potential PET-MAD-S 1.6, and r²SCAN+rVV10 then chose among several forms. The cell has r²SCAN+rVV10's own lattice constants. The crystal's own narrow channels run straight through the slab, to its held back. For this record DFT relaxed all but the 60 held atoms of the slab's 159 (Si₄₅N₆₉H₄₅), in a periodic cell of 13.16 by 13.16 Å at 120° (1.50 nm²) that is 27.5 Å high. Any DFT that went into making the slab beforehand, as for its lattice constants, was done in our DFT code, another plane-wave PAW code.", "dft": "Plane-wave PAW DFT in VASP 6.6.1, with a cutoff of 500 eV, the Γ point alone, Gaussian smearing of 0.01 eV and a dipole correction. Each gas is one molecule in a box, at the same cutoff. The PAW datasets are VASP's Cl_h, H_GW, N_GW_new, P_h and Si, whose projectors are applied in real space on slabs. Structures were converged on r²SCAN+rVV10's own forces, to 0.03 eV/Å unless a doubt says otherwise, by our optimiser, in which a learned potential only chooses the next point. Each energy is then a single point from a fresh start, with its total moment held at a whole number. Where a closed shell on a slab had orbitals that polarise easily, or a narrow gap, a start with opposed moments was tried too, and a triplet if that won, if the gap was narrow or, in r²SCAN+rVV10, if one atom had filled and empty levels close together. A molecule with a small gap was tried at other total moments. Other methods began from r²SCAN+rVV10's moments, and on a slab kept an open shell's total. The lowest state is given, and that search can miss a lower one. The values in HSE06-D3(BJ), rev-vdW-DF2 and RPBE are such single points on r²SCAN+rVV10's structures, and not those methods' own minima or saddles. RPBE has no dispersion term, so can put a state that dispersion binds, as it does a large adsorbed molecule, far too high. Short launches in RPBE start each run, seed its spins, and print the charges of r²SCAN+rVV10's orbitals, which they then hold still. Their energies and forces, of which VASP can warn, aren't used.", "search": "Paths were searched with the potential PET-MAD (PET-MAD-S 1.6, learned from r²SCAN without spin), with D3(BJ) added. From 16 choices of reacting atoms it relaxed 204 poses with the bonds half made, tried to climb from 39 of them to saddles, and drove the bonds from 20 other starts, and found 33 paths, repeats included. The choices were of these sorts: at an NH₂ bonded to one Si, with that group's own hydrogen; at an NH₂ bonded to one Si, with the proton brought to an NH bonded to two Si; at an NH₂ bonded to one Si, with the proton brought to an NH₂ bonded to one Si; at an NH bonded to two Si, with that group's own hydrogen; at an NH bonded to two Si, with the proton brought to an NH₂ bonded to one Si; at an NH bonded to two Si, with the proton brought to an NH bonded to two Si. A second learned potential made 154 further searches for saddles and relaxed 200 poses of the adsorbed gas. The path that is given began as the second potential's proposal. 5 of the lowest paths were then tried in DFT. The record gives one that runs downhill from the gas if there is one, and otherwise the lowest, preferring those without side reactions. Each saddle has a negative curvature in DFT, and was followed down on both sides. A lower path, or another reaction altogether, may exist. Any barrier between the gas and the path's start wasn't searched for in DFT.", "clusters": "A value “on a cluster” is the slab's in HSE06-D3(BJ), plus the named method's less HSE06-D3(BJ)'s on H8Cl3N2PSi2, which is cut from each structure around the reacting atoms, with H on its 5 cut bonds. A gas is its own cluster. Those runs are PySCF's, all-electron and scalar-relativistic (X2C), with density fitting and no counterpoise correction. The functionals are in x2c-TZVPPall with added diffuse functions, and the VV10 and rVV10 terms are evaluated on densities that were converged without them. CCSD(T) is on restricted Hartree–Fock orbitals in x2c-TZVPPall, with a frozen core, and without the empty natural orbitals that MP2 and HSE06 hardly fill. MP2 adds those orbitals and the step to x2c-QZVPPall with diffuse functions, without extrapolating. Whatever the cluster leaves out, such as most of a molecule's binding by dispersion, stays the hybrid's. As a test of the cut, the change from r²SCAN+rVV10 to HSE06-D3(BJ) in the barrier differs by 0.10 eV between cluster and slab, or 15% of that value. In six other cases, ωB97M-V's values on a cluster lay a mean 0.07 eV (6%) from its values on the whole slab in our DFT code, mostly binding more, and 0.19 eV (25%) for one adsorption.", "zero_point_terms": "They are harmonic, from the vibrations of 11 atoms at and around the reacting bonds, with all the others held. Each is for r²SCAN+rVV10's own states, and needn't suit a method whose value is between others. DFT's are from central differences of 0.03 Å, which soften the turning of an X–H, so that a free H₂'s or HF's reads up to about 200i cm⁻¹. "}, "known_errors": ["This sort of step missed our check against measurements. Against 4 measured apparent activation energies, of silanes with silica's OH and of water with Al–CH₃, with zero-point terms added, r²SCAN+rVV10 was off by 0.27 eV on average (31% of their mean size), and too low in 2. On the same structures the error was 0.26 eV (30%) in HSE06-D3(BJ), 0.28 eV (33%) in rev-vdW-DF2, 0.48 eV (56%) in RPBE. Of 5 differences over 0.3 eV between those cases, r²SCAN+rVV10 had the right sign in 3, and was off by 0.45 eV (55%) on average. One reference was measured in supercritical CO₂, and one is our slope through two measured rates. No barrier of a metal precursor, or on a nitride, was checked. As a rough test of energies, one molecule's ligand exchanges in r²SCAN+rVV10 released this share of a whole cycle's measured heat, which includes the film's condensation: 72% for Al₂O₃. These checks, and any counts of repeated searches, are from calculations in our DFT code, another code. On our DFT code's structures for 81 cases, VASP's barriers and energies differed from that code's by a mean 0.016 eV in r²SCAN+rVV10 (1.4% of their mean size), by 0.009 eV or less in HSE06-D3(BJ) and RPBE (under 1%), and by 0.031 eV in rev-vdW-DF2 (3%). In the 38 quickest of 64 cases that were repeated whole, r²SCAN+rVV10's values differed by a median 0.013 eV (1%). But three of those searches ended with another path or site, and had values up to fourfold, or 1.5 eV, apart.", "In 97 random steps of this kind, searched with one potential, a second search with twice the tries found a path more than 0.1 eV lower, or one with no barrier, in 16, where barriers averaged 0.9 eV. Three slower ones hadn't ended, and neither search can find a mechanism that wasn't among its routes.", "In our DFT code, a finer k-mesh moved barriers and reaction energies by under 0.01 eV on average (under 1%), and by 0.17 eV at most.", "Energies are electronic ones, extrapolated to no smearing, with no zero-point, thermal or entropy terms and no spin–orbit coupling. They hold for this slab and coverage, and the slab's size wasn't varied for this case."], "reacting_bonds": {"site_and_mechanism": "at an NH₂ bonded to one Si, with the proton brought to an NH bonded to two Si (as the search began, since a pair that it drew together doesn't meet on the path)", "bonds_to_form": ["P160–N134"], "bonds_to_break": ["N134–H137", "P160–Cl161"], "pairs_that_the_search_drew_together": ["H137–Cl161", "H137–N97"]}, "outcome": "Two saddles were found on the path.", "values": [{"quantity": "barrier", "definition": "The energy of saddle 2 less that of the adsorbed complex. It's the path's largest rise from a minimum to a later saddle. The path itself starts 0.28 eV above the latter, and no barrier between those two was calculated.", "eV": {"r²SCAN+rVV10": 0.67, "CCSD(T) on a cluster": 0.65, "HSE06-D3(BJ)": 0.6, "rev-vdW-DF2": 0.7, "RPBE": 0.91, "ωB97M-V on a cluster": 0.68}, "agreement": "The slab's 3 methods with dispersion span 0.10 eV, or 15% of r²SCAN+rVV10's value.", "zero_point_term_to_add_eV": {"r²SCAN+rVV10": -0.12}}, {"quantity": "saddle's energy from the gas", "definition": "The energy of saddle 2 less that of the reactants apart. It's negative where the saddle lies below the gas's level.", "eV": {"r²SCAN+rVV10": -0.15, "CCSD(T) on a cluster": -0.18, "HSE06-D3(BJ)": -0.26, "rev-vdW-DF2": -0.06, "RPBE": 1.18, "ωB97M-V on a cluster": -0.15}, "agreement": "The slab's 3 methods with dispersion agree on the sign, and span 0.20 eV, or 133% of r²SCAN+rVV10's value. RPBE, without dispersion, has the opposite sign to r²SCAN+rVV10.", "zero_point_term_to_add_eV": {"r²SCAN+rVV10": -0.11}}, {"quantity": "reverse barrier", "definition": "The energy of saddle 2 less that of the path's end. It's the largest such rise on the way back from the path's end.", "eV": {"r²SCAN+rVV10": 0.63, "CCSD(T) on a cluster": 0.77, "HSE06-D3(BJ)": 0.67, "rev-vdW-DF2": 0.65, "RPBE": 1.17, "ωB97M-V on a cluster": 0.76}, "agreement": "The slab's 3 methods with dispersion span 0.04 eV, or 6% of r²SCAN+rVV10's value.", "zero_point_term_to_add_eV": {"r²SCAN+rVV10": -0.01}}, {"quantity": "largest rise", "definition": "Each method's own largest rise from one state to a later one, between the reactants and the products, among the states that it calculated. In r²SCAN+rVV10 it's from the adsorbed complex to saddle 2.", "eV": {"r²SCAN+rVV10": 0.67, "CCSD(T) on a cluster": 0.65, "HSE06-D3(BJ)": 0.6, "rev-vdW-DF2": 0.71, "RPBE": 1.18, "ωB97M-V on a cluster": 0.68}, "agreement": "The slab's 3 methods with dispersion span 0.11 eV, or 16% of r²SCAN+rVV10's value.", "zero_point_term_to_add_eV": {"r²SCAN+rVV10": -0.12}}, {"quantity": "adsorption energy", "definition": "The energy of the adsorbed complex less that of the reactants apart. It's negative where the gas binds, before it reacts. Places near the reacting sites were searched, and DFT also began from the lowest pose of a separate search over the whole face.", "eV": {"r²SCAN+rVV10": -0.82, "CCSD(T) on a cluster": -0.83, "HSE06-D3(BJ)": -0.85, "rev-vdW-DF2": -0.76, "RPBE": 0.26, "ωB97M-V on a cluster": -0.82}, "agreement": "The slab's 3 methods with dispersion agree on the sign, and span 0.09 eV, or 11% of r²SCAN+rVV10's value. RPBE, without dispersion, has the opposite sign to r²SCAN+rVV10.", "zero_point_term_to_add_eV": {"r²SCAN+rVV10": 0.02}}, {"quantity": "reaction energy", "definition": "The energy of the products apart less that of the reactants apart. It's negative where the step releases energy. The surface after was relaxed from this path's end, and may not be in its lowest form.", "eV": {"r²SCAN+rVV10": -0.51, "CCSD(T) on a cluster": -0.71, "HSE06-D3(BJ)": -0.65, "rev-vdW-DF2": -0.45, "RPBE": 0.0, "ωB97M-V on a cluster": -0.67}, "agreement": "The slab's 3 methods with dispersion agree on the sign, and span 0.20 eV, or 39% of r²SCAN+rVV10's value.", "zero_point_term_to_add_eV": {"r²SCAN+rVV10": -0.12}}, {"quantity": "reaction energy before anything leaves", "definition": "The energy of the path's end less that of the reactants apart.", "eV": {"r²SCAN+rVV10": -0.78, "CCSD(T) on a cluster": -0.95, "HSE06-D3(BJ)": -0.92, "rev-vdW-DF2": -0.71, "RPBE": 0.01, "ωB97M-V on a cluster": -0.91}, "agreement": "The slab's 3 methods with dispersion agree on the sign, and span 0.21 eV, or 27% of r²SCAN+rVV10's value.", "zero_point_term_to_add_eV": {"r²SCAN+rVV10": -0.09}}, {"quantity": "desorption energy of what leaves", "definition": "The energy of the products apart less that of the path's end. It includes the surface's relaxation afterwards, and no barrier to it was searched for.", "eV": {"r²SCAN+rVV10": 0.27, "CCSD(T) on a cluster": 0.24, "HSE06-D3(BJ)": 0.27, "rev-vdW-DF2": 0.26, "RPBE": -0.01, "ωB97M-V on a cluster": 0.24}, "agreement": "The slab's 3 methods with dispersion agree on the sign, and span 0.01 eV, or 4% of r²SCAN+rVV10's value.", "zero_point_term_to_add_eV": {"r²SCAN+rVV10": -0.02}}], "rate_constants": {"about": "log₁₀ of rates in s⁻¹ over one saddle at one site, by harmonic transition-state theory. Each takes its method's energies, and r²SCAN+rVV10's quantum vibrations of the atoms that the zero-point terms cover, with those under 50 cm⁻¹ raised to that. The spread is that of the methods with dispersion. It isn't the whole error, since tunnelling, other paths, anharmonic motion and the other atoms' entropy are left out. None is given where a barrier is too low for the theory, or from a molecule that the method binds by under 3kT. They haven't been checked against measurements, and aren't rates of growth or etching.", "tables": [{"of": "From the gas over saddle 2. It's for a free site and an ideal gas at 1 Torr, and holds while adsorbed molecules mostly desorb again. None is given where they would mostly fill the site.", "rates": [{"celsius": 100, "log10_per_second": {"r²SCAN+rVV10": 3.2, "CCSD(T) on a cluster": 3.5, "HSE06-D3(BJ)": 4.6, "rev-vdW-DF2": 2.0, "RPBE": -14.7, "ωB97M-V on a cluster": 3.1}, "spread_in_decades": 2.6}, {"celsius": 200, "log10_per_second": {"r²SCAN+rVV10": 2.6, "CCSD(T) on a cluster": 2.9, "HSE06-D3(BJ)": 3.7, "rev-vdW-DF2": 1.6, "RPBE": -11.6, "ωB97M-V on a cluster": 2.5}, "spread_in_decades": 2.1}, {"celsius": 300, "log10_per_second": {"r²SCAN+rVV10": 2.2, "CCSD(T) on a cluster": 2.4, "HSE06-D3(BJ)": 3.1, "rev-vdW-DF2": 1.4, "RPBE": -9.5, "ωB97M-V on a cluster": 2.2}, "spread_in_decades": 1.7}, {"celsius": 400, "log10_per_second": {"r²SCAN+rVV10": 2.0, "CCSD(T) on a cluster": 2.2, "HSE06-D3(BJ)": 2.7, "rev-vdW-DF2": 1.3, "RPBE": -8.0, "ωB97M-V on a cluster": 1.9}, "spread_in_decades": 1.4}]}, {"of": "From the adsorbed complex over saddle 2. The molecule can desorb instead, so this doesn't rank gases by how readily they react.", "rates": [{"celsius": 100, "log10_per_second": {"r²SCAN+rVV10": 4.6, "CCSD(T) on a cluster": 4.8, "HSE06-D3(BJ)": 5.5, "rev-vdW-DF2": 4.1, "RPBE": null, "ωB97M-V on a cluster": 4.5}, "spread_in_decades": 1.4}, {"celsius": 200, "log10_per_second": {"r²SCAN+rVV10": 6.1, "CCSD(T) on a cluster": 6.3, "HSE06-D3(BJ)": 6.9, "rev-vdW-DF2": 5.8, "RPBE": null, "ωB97M-V on a cluster": 6.0}, "spread_in_decades": 1.1}, {"celsius": 300, "log10_per_second": {"r²SCAN+rVV10": 7.1, "CCSD(T) on a cluster": 7.2, "HSE06-D3(BJ)": 7.7, "rev-vdW-DF2": 6.8, "RPBE": null, "ωB97M-V on a cluster": 7.0}, "spread_in_decades": 0.9}, {"celsius": 400, "log10_per_second": {"r²SCAN+rVV10": 7.8, "CCSD(T) on a cluster": 7.9, "HSE06-D3(BJ)": 8.3, "rev-vdW-DF2": 7.5, "RPBE": null, "ωB97M-V on a cluster": 7.7}, "spread_in_decades": 0.8}]}, {"of": "Backwards from the path's end over saddle 2. The molecule can desorb instead, so this doesn't rank gases by how readily they react.", "rates": [{"celsius": 100, "log10_per_second": {"r²SCAN+rVV10": 2.7, "CCSD(T) on a cluster": 0.8, "HSE06-D3(BJ)": 2.2, "rev-vdW-DF2": 2.5, "RPBE": null, "ωB97M-V on a cluster": 0.9}, "spread_in_decades": 1.9}, {"celsius": 200, "log10_per_second": {"r²SCAN+rVV10": 4.4, "CCSD(T) on a cluster": 2.9, "HSE06-D3(BJ)": 3.9, "rev-vdW-DF2": 4.2, "RPBE": null, "ωB97M-V on a cluster": 2.9}, "spread_in_decades": 1.5}, {"celsius": 300, "log10_per_second": {"r²SCAN+rVV10": 5.4, "CCSD(T) on a cluster": 4.2, "HSE06-D3(BJ)": 5.1, "rev-vdW-DF2": 5.3, "RPBE": null, "ωB97M-V on a cluster": 4.3}, "spread_in_decades": 1.2}, {"celsius": 400, "log10_per_second": {"r²SCAN+rVV10": 6.2, "CCSD(T) on a cluster": 5.1, "HSE06-D3(BJ)": 5.9, "rev-vdW-DF2": 6.1, "RPBE": null, "ωB97M-V on a cluster": 5.2}, "spread_in_decades": 1.1}]}]}, "notes": ["A separate search over sites and conformers found no product of this equation alone that lies more than 0.05 eV below this path's.", "HSE06-D3(BJ)'s exact exchange is on VASP's coarser grid (PRECFOCK = Fast). "], "states": {"about": "All of these are r²SCAN+rVV10's, unless a key names another method. An atom's number is its place in the cell, and a bonded neighbour is any atom within about 1.3 times the sum of the covalent radii, which at a saddle can be a mere contact. Energies count from the surface before the step, with any arriving gas far away. An imaginary wavenumber is from DFT's curvature along a direction that the optimiser's model gave, so its size is roughly a lower limit. Stiff vibrations are the harmonic ones above 1300 cm⁻¹, of the atoms around the reacting bonds alone. A slab's gap and edges are those of the whole thin slab at its k-points, surface states and underside included, so they aren't the material's own. Where a molecule has no bound empty level, its LUMO is a state of its box. The dipole is the whole cell's, and is positive where its positive end is on top. Bader's charges are from VASP's smooth valence density, in basins that critic2 found, and in tests lay up to 0.23 e from those of our DFT code (about 6% of Si's, and 10% of H's). ", "in_order": [{"state": "the surface before the step", "is": "a minimum", "lengths_Å": {"N134–H137": 1.01, "H137–N97": 3.25}, "stiff_vibrations_per_cm": [1526, 3390, 3502, 3602], "bonded_neighbours_Å": {"N97": "H130 1.02, Si70 1.71, Si86 1.71", "N134": "H140 1.01, H137 1.01, Si86 1.73", "H137": "N134 1.01"}, "bader_charges_e": {"N97": -2.02, "N134": -1.65, "H137": 0.41}, "gap_eV": {"r²SCAN+rVV10": 3.7, "HSE06-D3(BJ)": 4.14}, "band_edges_from_the_vacuum_eV": {"r²SCAN+rVV10": {"highest_filled": -4.24, "lowest_empty": -0.54}, "HSE06-D3(BJ)": {"highest_filled": -4.87, "lowest_empty": -0.73}}, "dipole_e_Å": 0.75}, {"state": "the arriving gas", "is": "a molecule of PCl₃", "lengths_Å": {"P160–Cl161": 2.05}, "bonded_neighbours_Å": {"P160": "Cl162 2.05, Cl161 2.05, Cl163 2.05", "Cl161": "P160 2.05"}, "bader_charges_e": {"P160": 1.62, "Cl161": -0.54}, "homo_lumo_gap_eV": {"r²SCAN+rVV10": 5.23, "HSE06-D3(BJ)": 6.04}}, {"state": "the adsorbed complex", "is": "a minimum off the path, the lowest that was found with the gas whole, which may lie at another site", "energy_eV": -0.82, "lengths_Å": {"P160–Cl161": 2.1, "P160–N152": 3.02, "P160–N144": 3.02}, "stiff_vibrations_per_cm": [1530, 3435, 3501, 3597], "bonded_neighbours_Å": {"N144": "H150 1.01, H145 1.01, Si90 1.74", "N152": "H158 1.01, H155 1.01, Si92 1.74", "P160": "Cl162 2.09, Cl163 2.10, Cl161 2.10", "Cl161": "P160 2.10"}, "bader_charges_e": {"N144": -1.64, "N152": -1.65, "P160": 1.53, "Cl161": -0.55, "sum over the atoms from the gas": -0.11}, "gap_eV": {"r²SCAN+rVV10": 2.96, "HSE06-D3(BJ)": 3.85}, "dipole_e_Å": 0.27}, {"state": "the path's start", "is": "a minimum", "energy_eV": -0.53, "lengths_Å": {"P160–N134": 1.81, "N134–H137": 1.03, "P160–Cl161": 2.43, "H137–Cl161": 2.53, "H137–N97": 2.36}}, {"state": "saddle 1", "is": "a saddle", "energy_eV": -0.17, "lengths_Å": {"P160–N134": 1.78, "N134–H137": 1.1, "P160–Cl161": 3.47, "H137–Cl161": 1.9, "H137–N97": 2.51}, "angles_deg": {"H137–N134–P160": 99, "Cl161–P160–N134": 59}, "stiff_vibrations_per_cm": [1328, 1431, 2233, 3082, 3410], "bonded_neighbours_Å": {"N97": "H130 1.02, Si86 1.69, Si70 1.71", "N134": "H140 1.04, H137 1.10, P160 1.78, Si86 1.88", "H137": "N134 1.10", "P160": "N134 1.78, Cl162 2.05, Cl163 2.05", "Cl161": "none"}, "bader_charges_e": {"N97": -2.01, "N134": -1.78, "H137": 0.52, "P160": 1.73, "Cl161": -0.74}, "gap_eV": {"r²SCAN+rVV10": 3.16, "HSE06-D3(BJ)": 4.14}, "dipole_e_Å": -0.15}, {"state": "intermediate 1", "is": "a minimum", "energy_eV": -0.19, "lengths_Å": {"P160–N134": 1.79, "N134–H137": 1.12, "P160–Cl161": 3.68, "H137–Cl161": 1.84, "H137–N97": 2.59}}, {"state": "saddle 2", "is": "a saddle", "energy_eV": -0.15, "lengths_Å": {"P160–N134": 1.74, "N134–H137": 1.36, "P160–Cl161": 3.65, "H137–Cl161": 1.53, "H137–N97": 2.68}, "angles_deg": {"H137–N134–P160": 103, "Cl161–P160–N134": 51}, "imaginary_wavenumber_per_cm": 554, "stiff_vibrations_per_cm": [3303, 3448], "bonded_neighbours_Å": {"N97": "H130 1.02, Si86 1.70, Si70 1.72", "N134": "H140 1.03, P160 1.74, Si86 1.84", "H137": "Cl161 1.53", "P160": "N134 1.74, Cl163 2.07, Cl162 2.08", "Cl161": "H137 1.53"}, "bader_charges_e": {"N97": -2.0, "N134": -1.8, "H137": 0.44, "P160": 1.71, "Cl161": -0.6}, "gap_eV": {"r²SCAN+rVV10": 3.27, "HSE06-D3(BJ)": 4.27}, "dipole_e_Å": -0.07}, {"state": "the path's end", "is": "a minimum", "energy_eV": -0.78, "lengths_Å": {"P160–N134": 1.63, "N134–H137": 4.44, "P160–Cl161": 5.04, "H137–Cl161": 1.29, "H137–N97": 4.06}, "stiff_vibrations_per_cm": [2766, 3213, 3388], "bonded_neighbours_Å": {"N97": "H130 1.02, Si86 1.70, Si70 1.71", "N134": "H140 1.03, P160 1.63, Si86 1.76", "H137": "Cl161 1.29", "P160": "N134 1.63, Cl163 2.08, Cl162 2.16", "Cl161": "H137 1.29"}, "bader_charges_e": {"N97": -2.01, "N134": -1.96, "H137": 0.34, "P160": 1.73, "Cl161": -0.36}, "gap_eV": {"r²SCAN+rVV10": 3.18, "HSE06-D3(BJ)": 4.12}, "dipole_e_Å": 0.02}, {"state": "the surface after the step", "is": "a minimum", "lengths_Å": {"P160–N134": 1.64}, "stiff_vibrations_per_cm": [3261, 3393], "bonded_neighbours_Å": {"N97": "H130 1.02, Si86 1.70, Si70 1.71", "N134": "H140 1.03, P160 1.64, Si86 1.75", "P160": "N134 1.64, Cl163 2.09, Cl162 2.13"}, "bader_charges_e": {"N97": -2.01, "N134": -1.96, "P160": 1.74}, "gap_eV": {"r²SCAN+rVV10": 3.4, "HSE06-D3(BJ)": 4.32}, "band_edges_from_the_vacuum_eV": {"r²SCAN+rVV10": {"highest_filled": -5.0, "lowest_empty": -1.61}, "HSE06-D3(BJ)": {"highest_filled": -5.62, "lowest_empty": -1.3}}, "dipole_e_Å": 0.12}, {"state": "the leaving gas", "is": "a molecule of HCl", "lengths_Å": {"H137–Cl161": 1.28}, "stiff_vibrations_per_cm": [2971], "bonded_neighbours_Å": {"H137": "Cl161 1.28", "Cl161": "H137 1.28"}, "bader_charges_e": {"H137": 0.29, "Cl161": -0.29}, "homo_lumo_gap_eV": {"r²SCAN+rVV10": 7.8, "HSE06-D3(BJ)": 8.31}}]}, "structures": {"about": "Positions in Å of the reacting groups and the atoms that hold them, with the vacuum along +z. The slab is periodic in its plane, so two bonded atoms may be printed a cell apart. The minima and saddles are r²SCAN+rVV10's.", "the path's start": "Si70 -1.20 10.02 11.53; Si86 1.47 9.86 12.97; N97 -0.20 10.06 12.92; H130 -0.55 10.74 13.61; N134 1.54 8.72 14.45; H137 0.54 8.56 14.58; H140 1.91 7.78 14.07; P160 2.14 9.13 16.11; Cl161 -0.02 10.20 16.43; Cl162 1.41 7.45 17.08; Cl163 4.10 8.10 15.62", "saddle 1": "Si70 -1.18 10.00 11.55; Si86 1.52 9.87 12.97; N97 -0.17 10.00 12.93; H130 -0.58 10.49 13.73; N134 1.71 8.92 14.58; H137 0.82 9.28 15.13; H140 1.62 7.91 14.33; P160 2.96 9.25 15.81; Cl161 -0.32 10.32 16.24; Cl162 2.07 8.48 17.49; Cl163 4.15 7.62 15.44", "saddle 2": "Si70 -1.17 9.99 11.55; Si86 1.54 9.86 13.00; N97 -0.15 9.98 12.94; H130 -0.56 10.53 13.70; N134 1.82 9.04 14.62; H137 0.83 9.55 15.40; H140 1.60 8.04 14.54; P160 3.25 9.36 15.57; Cl161 -0.24 10.16 16.31; Cl162 2.57 9.07 17.51; Cl163 4.16 7.50 15.41", "the path's end": "Si70 -1.17 10.01 11.55; Si86 1.53 9.84 12.97; N97 -0.16 10.02 12.93; H130 -0.51 10.68 13.63; N134 1.99 8.92 14.39; H137 -1.24 10.84 16.76; H140 1.85 7.91 14.27; P160 2.22 9.56 15.88; Cl161 -2.25 11.63 16.96; Cl162 0.37 9.13 16.91; Cl163 3.33 8.03 16.77"}, "run_times": ["search for the step's paths with the learned potential PET-MAD and D3(BJ) (163 atoms): 8,966 s on 16 vCPUs (AMD EPYC).", "first guesses at the step's saddles with the learned potential PET-MAD and D3(BJ) (163 atoms): 1,113 s on 16 vCPUs (AMD EPYC).", "searches for saddles and their ends with a learned potential, and not DFT, 3 runs (163 atoms): 21 to 430 s each on one shared H100.", "relaxations with a learned potential, and not DFT, 2 runs (161 to 163 atoms): 33 to 43 s each on one shared H100.", "checks of the proposed structures with the learned potential PET-MAD and D3(BJ), 2 runs (163 atoms): 53 to 617 s each on 8 vCPUs (AMD EPYC).", "search for the lowest product with the learned potential PET-MAD and D3(BJ) (163 atoms): 653 s on 16 vCPUs (Intel Xeon).", "single points of a molecule or a capped cluster in HSE06-D3(BJ), ωB97M-V, r²SCAN+rVV10, in a triple-zeta basis, in PySCF, 8 runs (2 to 16 atoms): 8 to 136 s each on 8 vCPUs (AMD EPYC, Intel Xeon).", "CCSD(T) of a molecule or a capped cluster in a triple-zeta basis, with MP2 in a quadruple-zeta one, in PySCF, 3 runs (2 to 12 atoms): 6 to 38 s each on 8 vCPUs (AMD EPYC, Intel Xeon).", "CCSD(T) of a molecule or a capped cluster in a triple-zeta basis, with MP2 in a quadruple-zeta one, in PySCF, 5 runs (14 to 16 atoms): 287 to 696 s each on 16 vCPUs (AMD EPYC, Intel Xeon)."]}